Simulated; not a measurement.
{"formula": "ZrPd14Ag", "space_group": "P4/mmm", "property": "plasma frequency and Fermi velocity", "method": {"name": "r²SCAN", "program": "The DFT code and BoltzTraP2 26.3.1", "known_error": "In our tests on 28 metals, its plasma frequencies missed the measured ones by 13% in the median and were mostly too high, most of all in the magnets Fe and FeSn, at 1.7 and 2.6 times the measured."}, "notes": ["BoltzTraP2 interpolated the bands from 10115 irreducible k-points. The sums over the Fermi surface are at 300 K, without spin–orbit coupling. The plasma frequency is Drude's, unscreened. All electrons are taken to have one mean free path λ, which isn't calculated. Correlations that make electrons heavier are left out."], "structure": {"cell": {"a": 5.59, "c": 7.855}, "sites": [["Zr", "1a", 0, 0, 0], ["Pd", "1b", 0, 0, 0.5], ["Pd", "1d", 0.5, 0.5, 0.5], ["Pd", "2e", 0, 0.5, 0.5], ["Pd", "2f", 0, 0.5, 0], ["Pd", "8r", 0.248, 0.248, 0.2506], ["Ag", "1c", 0.5, 0.5, 0]], "relaxed_in": "r²SCAN", "starting_structure": "a calculated one from the Alexandria database"}, "values": {"plasma_frequency_eV": 4.39, "rms_fermi_velocity_1e5_m_per_s": 3.49, "resistivity_times_mean_free_path_1e-16_ohm_m2": 10.7, "lowest_plasma_frequency_eV": 3.78, "highest_plasma_frequency_eV": 4.67, "resistivity_times_mean_free_path_along_best_axis_1e-16_ohm_m2": 9.84, "resistivity_times_mean_free_path_along_worst_axis_1e-16_ohm_m2": 12.9}, "ground_state": {"method": "r²SCAN", "program": "dft", "energy_above_hull_meV_per_atom": 20, "magnetic_order": "none"}, "notes_on_the_results": {"notes": ["The plasma frequency is 4.67 eV in the ab plane and 3.78 along c, with a root mean square of 4.39. On their own k-mesh, these sums have 0.93 states per eV and atom at the Fermi level.", "The resistivity times λ is 9.84 × 10⁻¹⁶ Ω m² in the ab plane and 12.9 along c, with a harmonic mean of 10.7."]}, "run_times": {"this_property": ["r²SCAN single point with band energies, 41 runs (16 atoms, 245 k-points): from 6 s (bands at 40 k-points) to 83 s (bands at 525 k-points) on 16 vCPUs, summing to 25 min.", "BoltzTraP2, band interpolation and Boltzmann transport, 5 runs (16 atoms, 18 bands): from 4 s (40 irreducible k-points) to 19 s (1,404 irreducible k-points) on 4 vCPUs (AMD EPYC), summing to 45 s.", "BoltzTraP2, band interpolation and Boltzmann transport, 2 runs (16 atoms, 18 bands): 63 s (3,672 irreducible k-points) and 7.9 min (10,115 irreducible k-points) on 32 vCPUs (AMD EPYC).", "Together these used 12 vCPU-hours."]}}